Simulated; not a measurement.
{"formula": "AcInIO6", "space_group": "P312", "property": "orbital make-up of the electronic states", "method": {"name": "r²SCAN, with Löwdin's projections of the states", "program": "our DFT code", "known_error": "In our tests on 61 crystals, our DFT code and VASP agreed within 0.05 eV on a centre and 1 point on a share nine times in ten, but another choice of orbitals often changes a share by 10 to 60% of itself, and typically moves a centre by 0.1 eV, or by 0.3 for an early metal's d and 0.7 for a metal's p."}, "notes": ["Our DFT code projects the states on free atoms' orbitals, made orthogonal by Löwdin's method, and our own script averages over energy, so counts and shares are approximate.", "A shell's centre is the mean energy of the middle 80% of its filled states, over all its element's atoms, and its marks are the means around their 10% and 90% points. Its count includes its share of the bonds, so a formally empty shell has one too.", "What a shell has below the lowest energy that is counted, as in the 2s bands of N, O and F, is left out, so its count can be short.", "Energies are from the Fermi level, and states are counted down to −12 eV, or −17 for In 5s. A shell may have gaps between its marks, so its centre is a mean and needn't be a level. Weight in a distant band can pull a mark far out, and the centre too.", "Densities of states are of both spins, and are converged to about 5%, except beside narrow peaks and in dips. Those at the Fermi level are averaged over about 0.1 eV, so beside a steep edge they take in its tail.", "The rest of the states lies in shells that aren't named, such as most elements' outer s, or in no orbital, as between the atoms. Most metals' empty p shells aren't projected on, so their neighbours' counts and shares take in part of that weight.", "The d shell of Ac is wide enough to take in part of the neighbours' states, so its weight in the filled states and at the Fermi level can be too high.", "The f shell of Ac is empty in the free atom, so its count is mixed in from other states, and its weight in the filled states and at the Fermi level depends much on the projection.", "These states are calculated without spin–orbit coupling, which would split I 5p and In 5p.", "The remaining notes are on the crystal's structure and ground state.", "Without a U, r²SCAN can turn an insulating oxide or halide with moments into a metal.", "r²SCAN can give a metal moments that are too large, or that the real one lacks, and can choose the wrong order."], "caution": "The crystal's structure or ground state is in some doubt; see the notes after the results.", "values": {"filled_shells": {"In 5s": {"electrons_per_atom": 0.5, "centre_eV": -6.66, "lower_mark_eV": -8.5, "upper_mark_eV": -5.9}, "In 5p": {"electrons_per_atom": 0.7, "centre_eV": -4.9, "lower_mark_eV": -7.1, "upper_mark_eV": -3.5}, "Ac 6d": {"electrons_per_atom": 0.9, "centre_eV": -4.4, "lower_mark_eV": -7.3, "upper_mark_eV": -2.5}, "Ac 5f": {"electrons_per_atom": 0.4, "centre_eV": -3.89, "lower_mark_eV": -7.1, "upper_mark_eV": -2.1}, "I 5p": {"electrons_per_atom": 1.8, "centre_eV": -7.45, "lower_mark_eV": -7.8, "upper_mark_eV": -6.9}, "O 2p": {"electrons_per_atom": 4.8, "centre_eV": -3.91, "lower_mark_eV": -7.0, "upper_mark_eV": -2.5}}, "states_at_the_fermi_level_per_eV_per_atom": null, "mean_states_per_eV_per_atom_in_ranges_from_the_fermi_level": {"−1.5 to 0 eV": 0.074, "−0.3 to 0 eV": 0.33, "0 to 0.3 eV": 0.024, "0 to 1.5 eV": 0.074}, "shares_at_the_fermi_level_percent": {"O 2p": 65, "Ac 6d": 4, "Ac 5f": 2, "In 5s": 1, "the rest": 28}, "states_at_the_fermi_level_per_eV_per_atom_of_its_element": null}, "structure": {"cell": {"a": 5.509, "c": 5.343}, "sites": [["In", "1a", 0, 0, 0], ["Ac", "1d", "1/3", "2/3", 0.5], ["I", "1e", "2/3", "1/3", 0], ["O", "6l", 0.3554, 0.0464, 0.787]], "relaxed_in": "r²SCAN", "starting_structure": "a calculated one from the Alexandria database"}, "ground_state": {"method": "r²SCAN", "program": "our DFT code", "energy_above_hull_meV_per_atom": 93, "magnetic_order": "ferromagnetic", "kind_of_order_is_decided_in_this_method": false}, "notes_on_the_results": {"notes": ["No value is given for the states at the Fermi level, since the states vary too steeply with energy there for an average to describe them.", "Within 1.5 eV of the Fermi level the density of states, per eV and atom and averaged over about 0.1 eV, is highest (0.44) at −0.10 eV. It stays above half of that from −0.23 to +0.03 eV. Within 1.5 eV of the Fermi level it is lowest (0.000) at the upper end of that range.", "The remaining notes are on the crystal's structure and ground state.", "The magnetic order is undecided, since a rougher run with opposed spins, which are slight within the atomic spheres, ended near or below parallel spins and wasn't followed up."]}, "run_times": {"this_property": ["Our DFT code, r²SCAN single point with density of states (9 atoms, 448 k-points, 2,352-point k-mesh for the density of states, spin-polarised): 1.8 min on 16 vCPUs (Intel Xeon)."]}}